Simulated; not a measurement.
{"formula": "La2FeCoGe2C", "space_group": "Cm", "property": "plasma frequency and Fermi velocity", "method": {"name": "r²SCAN", "program": "The DFT code and BoltzTraP2 26.3.1", "known_error": "In our tests on 28 metals, its plasma frequencies missed the measured ones by 13% in the median and were mostly too high, most of all in the magnets Fe and FeSn, at 1.7 and 2.6 times the measured."}, "notes": ["BoltzTraP2 interpolated the bands from 3017 irreducible k-points. The sums over the Fermi surface are at 300 K, without spin–orbit coupling, averaged over magnetic domains. The plasma frequency is Drude's, unscreened. All electrons are taken to have one mean free path λ, which isn't calculated. Correlations that make electrons heavier are left out.", "These are the figures of the magnetic order that is given, and can change much with that order.", "The remaining notes are on the crystal's structure and ground state.", "r²SCAN puts the magnetic metals Cr, Fe and Co too low in energy beside many of their compounds, so one that has been made can seem unstable, most of all where that element is among its competing phases.", "r²SCAN can give a metal moments that are too large, or that the real one lacks, and can choose the wrong order."], "caution": "The crystal's structure or ground state is in some doubt; see the notes after the results.", "values": {"plasma_frequency_eV": 1.54, "rms_fermi_velocity_1e5_m_per_s": 2.33, "resistivity_times_mean_free_path_1e-16_ohm_m2": 51.6, "lowest_plasma_frequency_eV": 1.23, "highest_plasma_frequency_eV": 1.83, "resistivity_times_mean_free_path_along_best_axis_1e-16_ohm_m2": 39.3, "resistivity_times_mean_free_path_along_worst_axis_1e-16_ohm_m2": 74.9}, "structure": {"cell": {"a": 11.26, "b": 4.095, "c": 7.203, "beta": 127.57}, "sites": [["La", "2a", 0, 0, 0], ["La", "2a", 0.1075, 0, 0.5939], ["Fe", "2a", 0.369, 0, 0.2217], ["Co", "2a", 0.7361, 0, 0.3734], ["Ge", "2a", 0.3672, 0, 0.5533], ["Ge", "2a", 0.7378, 0, 0.0388], ["C", "2a", 0.5525, 0, 0.2969]], "relaxed_in": "r²SCAN", "starting_structure": "a calculated one from the Open Quantum Materials Database"}, "ground_state": {"method": "r²SCAN", "program": "dft", "energy_above_hull_meV_per_atom": 50, "magnetic_order": "antiferromagnetic"}, "notes_on_the_results": {"notes": ["The plasma frequency is 1.83 eV at 3° from the normal to the bc plane, 1.51 along b and 1.23 at 3° from c, with a root mean square of 1.54. On their own k-mesh, these sums have 0.32 states per eV and atom at the Fermi level.", "The resistivity times λ is 39.3 × 10⁻¹⁶ Ω m² normal to the bc plane, 51.8 along b and 74.9 along c, with a harmonic mean of 51.6.", "The remaining notes are on the crystal's structure and ground state.", "In its magnetic order, a distortion strains the crystal by up to 0.6% and shifts atoms by up to 0.04 Å, which is averaged out in the structure that is given."]}, "run_times": {"this_property": ["r²SCAN single point with band energies, 12 runs (14 atoms, 360 k-points, spin-polarised): from 2.0 min (bands at 152 k-points) to 5.1 min (bands at 572 k-points) on 16 vCPUs (AMD EPYC), summing to 42 min.", "BoltzTraP2, band interpolation and Boltzmann transport, 4 runs (14 atoms, 12 bands): from 4 s (152 irreducible k-points) to 51 s (3,017 irreducible k-points) on 4 vCPUs (AMD EPYC), summing to 68 s.", "Together these used 11 vCPU-hours."]}}